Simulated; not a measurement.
{"formula": "C3H5N2O4PZn", "space_group": "P2_1/c", "property": "refractive index and optical absorption", "method": {"name": "r²SCAN+rVV10 by independent particles, moved to HSE06's gap, without excitons, local fields, phonons or spin–orbit coupling", "program": "dft", "known_error": "In our tests on 54 crystals with direct gaps over 1.2 eV, it missed the refractive index measured below the gap by 3% on average, while Abbe numbers were about a quarter too high, and absorption near the edge was often only half the measured."}, "notes": ["Local fields would lower the index and the absorption most for light polarised perpendicular to its chains.", "Coordinates of k are in the reciprocal axes of the conventional cell.", "The remaining notes are on the crystal's structure and ground state.", "The gap in r²SCAN+rVV10 is typically 20 to 30% too narrow, by our tests."], "structure": {"cell": {"a": 5.069, "b": 7.56, "c": 17.258, "beta": 90.96}, "sites": [["Zn", "4e", 0.1742, 0.1424, 0.42], ["C", "4e", 0.0876, 0.1482, 0.2489], ["C", "4e", 0.2013, 0.2033, 0.182], ["C", "4e", 0.444, 0.2086, 0.7818], ["P", "4e", 0.3259, 0.7394, 0.9868], ["O", "4e", 0.1926, 0.6893, 0.0621], ["O", "4e", 0.2086, 0.5849, 0.4509], ["O", "4e", 0.2804, 0.6035, 0.9226], ["O", "4e", 0.3782, 0.2264, 0.9975], ["N", "4e", 0.241, 0.2043, 0.311], ["N", "4e", 0.4248, 0.2065, 0.7041], ["H", "4e", 0.0903, 0.5727, 0.243], ["H", "4e", 0.1449, 0.1865, 0.122], ["H", "4e", 0.2684, 0.4734, 0.4761], ["H", "4e", 0.3967, 0.6502, 0.6848], ["H", "4e", 0.4441, 0.6544, 0.8347]], "relaxed_in": "r²SCAN+rVV10", "starting_structure": "a measured one from the Crystallography Open Database"}, "values": {"refractive_index_at_long_wavelengths": 1.63, "electronic_permittivity": 2.67, "refractive_index_at_589_nm": 1.65, "refractive_index_at_589_nm_by_polarisation": {"along b": 1.59, "at 3° from a": 1.66, "nearly perpendicular to the ab plane": 1.7}, "birefringence_at_long_wavelengths": 0.104, "birefringence_at_589_nm": 0.112, "abbe_number": 47, "onset_of_direct_absorption_at_1_per_μm_eV": 6.13, "onset_above_band_gap_eV": 0.16, "onset_of_direct_absorption_at_10_per_μm_eV": 6.17, "direct_absorption_at_589_nm_per_μm": 0, "efficiency_of_an_ideal_solar_cell_0.5_μm_thick_by_direct_absorption_percent": 0.0}, "ground_state": {"method": "r²SCAN+rVV10", "program": "dft", "energy_above_hull_meV_per_atom": 124, "magnetic_order": "none"}, "notes_on_the_results": {"notes": ["Every transition is moved up by 0.94 eV, which makes the least direct gap 6.13 eV, as in HSE06. The band gap in HSE06 is 5.96 eV, and without phonons nothing is absorbed between the two.", "The transition across r²SCAN+rVV10's least direct gap, at a point near k = (0.45, 0, 0.17), is weak: its Kane energy 2|p|²/m is 0.72 eV, as a mean over polarisations. Several states lie at each end, and the Kane energy is summed over those at one end. The first transition at that point whose mean Kane energy is 1 eV or more lies 0.06 eV higher. But absorption is strong just above that gap, so the transition across the least direct gap doesn't describe the edge.", "Some polarisation reaches 1 per μm at 6.13 eV, and at 6.23 eV all of them do, a spread of 0.10 eV. The first polarisation lies nearly perpendicular to the bc plane and the last at 9° from c, 85° apart.", "Up to 13 eV, the mean ε₂, smoothed by 0.1 eV, has peaks of 3.3 at 6.5 eV, 1.8 at 7.1 eV, 2.8 at 8.0 eV and 1.8 at 8.7 eV.", "The onsets share the error of HSE06's gap. In our tests on crystals other than halides to which it gave 4 to 6 eV, HSE06 missed 14 measured band gaps by 0.4 eV on average, nearly always too narrow, and 28 edges of absorption by as much, either way."]}, "run_times": {"this_property": ["HSE06 single point with band energies (64 atoms, 8 k-points, bands at 5 k-points): 29 s on 16 vCPUs (AMD EPYC).", "r²SCAN+rVV10 single point with independent-particle optics (64 atoms, 24 k-points, 294 bands, k·p interpolation between the k-points): 51 s on 16 vCPUs (AMD EPYC).", "r²SCAN+rVV10 single point with independent-particle optics (64 atoms, 24 k-points, 1 k-point for the optics, 106 empty bands): 46 s on 16 vCPUs (AMD EPYC).", "Together these used 34 vCPU-minutes."]}}